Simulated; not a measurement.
{"property": "binding of a point defect to a dislocation", "host": "Ge", "host_structure": "diamond-cubic", "dislocation": "perfect screw dislocation", "burgers_vector": "1/2⟨110⟩, 4.02 Å long", "line": "⟨110⟩", "form": "glide set, reconstructed with a double period, which in r²SCAN lies 0.06 eV/Å above the lowest form found", "defect": "Ge vacancy", "series": ["Substitutes for Ge, and its vacancy, at the perfect screw dislocation (glide set) in Ge, by defect", "Ge vacancy at the dislocations of Ge, by dislocation", "A vacancy at the perfect screw dislocation (glide set) in diamond-cubic elements, by host"], "definition": "The defect's energy in the perfect crystal less that at its best place found at the core, each over the same cell without it, so that a positive value means attraction. The defect is defined by the atoms added and removed, and may take any shape. The main value has the Fermi level 48% of the way up each method's own gap, which is about as near to the middle as the clean cores stay neutral in HSE06, and on each side the charge that HSE06 makes stable there, among those found. The cores' own bands keep their filling.", "cell": "A periodic cell of 576 atoms, 16.1 Å long along the line, has two straight dislocations of opposite sign. Each lies 20 Å from the nearest other, and the cell was strained to cancel its mean stress, except along the line. They were begun undissociated, and the cell is too small for widely split partials. One dislocation takes the defect.", "method": "Plane-wave PAW DFT in our DFT code, at 0 K, with no vibrations or spin–orbit coupling. Every run has a cutoff of 330 eV (the middle of its fade, and below the program's default for many elements), with our DFT code's larger frozen core for Ge, and Gaussian smearing of 0.01 eV. r²SCAN relaxed the structures, at its own lattice. The values in HSE06 and a dielectric-dependent r²SCAN hybrid (5.6% exact exchange, which is 1/ε∞ in r²SCAN) are single points on those. Each supercell's energy follows our DFT code's search for lower electronic states, magnetic ones included. The reference is a perfect supercell of 576 atoms with the same length along the line. Forces are under 0.02 eV/Å, at the k-point (¼, ¼, ¼). Charged cells have Kumagai and Oba's correction, with r²SCAN's static permittivity (a mean of 17.7), and the two cells are aligned by the potential at the atoms farthest from the cores. A charge counts only where our own test finds its carriers bound to the defect, and not spread through the cell or along a core. A carrier that only a hybrid's own relaxation would trap is missed.", "search": "At the core the learned potential PET-MAD made 63 relaxations, from unlike sites and from random leaps. At each charge of the main search another learned potential relaxed 43 starts. DFT relaxed 11 structures: the lowest of those and some sites picked for their strain or bonding, and at other charges its own lowest. The perfect crystal was searched likewise, with 5 in DFT.", "known_errors": "This kind of calculation missed its small check against measurements. In Si, r²SCAN binds neutral O 44% and neutral B 90% more strongly than measured, and neutral Au 53% more weakly, though measurements average over sites. A weaker check of sites, mostly against images of nitride alloys, passed with 9 of 10: in eight cases in GaN, AlN and diamond (four from one experiment) r²SCAN puts the solute on the observed side of the core, as its size alone would, and in GaN it picks the dislocation that gathers more Al, but not the one that gathers more Mg. Binding energies in other hosts, and the charge levels, are unchecked. In 15 repeats, a cell with 1.8 times the atoms changed r²SCAN's binding by 0.025 eV (3%) on average, and by up to 0.08 eV (20%) for a charged dopant in GaAs. In 5, a longer line changed it by 0.016 eV (1%) on average. In 29 random cases, two searches from different seeds, one twice as wide and neither with exchanges of atoms, gave main values within 0.05 eV in 25. For a vacancy and an interstitial in SiC they differed by 0.6 and 0.7 eV (19 and 66%). In 6 cases the energy at some charge differed by over 0.1 eV, so the other charges and the levels are less sure. On 67 bindings in 14 semiconductors, r²SCAN in VASP differed by 0.024 eV (2%) on average, and at most by 0.18 eV (43%), for Cu in InP. That leaves out five in which VASP ended in another spin state, and those in which it gave no value. In 58 tests of r²SCAN, PBEsol and RPBE on small cells, these settings gave forces within 0.5% of those at 600 eV with the default cores.", "doubts": ["Some of these results are doubtful; see the notes after them."], "charge": {"at_the_core": 0, "in_the_perfect_crystal": -2}, "binding_energy_eV": {"r²SCAN": 1.77, "HSE06": 1.9, "dielectric-dependent r²SCAN hybrid": 1.87}, "agreement": "All find attraction. They span 0.13 eV, or 7% of their mean size.", "by_charge": {"0": {"r²SCAN at the core": "4 Ge at 2.18–2.39 Å from the defect's middle, 0.0 μB", "r²SCAN in the perfect crystal": "4 Ge at 2.08–2.11 Å from the defect's middle, 0.0 μB", "binding_eV": {"r²SCAN": 1.78, "HSE06": 2.07}}, "−1": {"r²SCAN at the core": "leaves electrons in a band", "r²SCAN in the perfect crystal": "4 Ge at 2.06–2.09 Å from the defect's middle, 1.0 μB"}, "−2": {"r²SCAN at the core": "4 Ge at 1.29–2.58 Å from the defect's middle, 0.0 μB", "r²SCAN in the perfect crystal": "4 Ge at 2.03–2.04 Å from the defect's middle, 0.0 μB", "binding_eV": {"r²SCAN": 1.61, "HSE06": 1.74}}, "−3": {"r²SCAN at the core": "not calculated", "r²SCAN in the perfect crystal": "4 Ge at 1.99–2.00 Å from the defect's middle, 1.0 μB, and metastable, as freeing carriers to a band gains 0.06 eV"}}, "charge_levels": {"about": "Transitions between the charges that count, in eV above the perfect crystal's valence edge, so with no shallow, hydrogen-like ones. HSE06 has only the charges that r²SCAN makes stable, or nearly so, in or near its gap, at the core or in the crystal. The core's are given only within the window in which the clean core stays neutral, as judged by the clean array's bands and by opening a bond to trap two carriers.", "r²SCAN": {"crystal's_gap": 0.34, "in_the_perfect_crystal": {"0/−1": 0.12, "−1/−2": 0.2}, "window": [0.05, 0.15], "at_the_core": "none found", "binding_eV_with_the_Fermi_level_at_the_window's_ends": [1.78, 1.75]}, "HSE06": {"crystal's_gap": 0.77, "in_the_perfect_crystal": {"0/−1": 0.23, "−1/−2": 0.34, "−2/−3": 0.56}, "window": [0.17, 0.42], "at_the_core": "none found", "binding_eV_with_the_Fermi_level_at_the_window's_ends": [2.07, 1.8]}}, "by_place": {"about": "r²SCAN's binding at each unlike place that it relaxed, with the charge 0 there and in the perfect crystal. It leaves out 3 where the defect didn't hold that charge or the other dislocation changed, which may be lower.", "columns": ["x from the core's middle (Å)", "y", "the clean site's volume (% over the crystal's)", "nearest atoms", "binding (eV)"], "rows": [[-2.9, -0.3, 5.4, "4 Ge at 2.18–2.39 Å from the defect's middle", 1.78], [0.7, -2.9, 5.5, "4 Ge at 2.19–2.36 Å from the defect's middle", 1.72], [-9.8, -10.3, 0.3, "4 Ge at 2.07–2.11 Å from the defect's middle", 0.16, "between the dislocations"]]}, "structures_in_r²SCAN": {"about": "Of the main states. Atoms are given in Å from the middle of the defect, with z along the line, and at the core y normal to {111}. The crystal's nearest neighbours are 2.46 Å apart.", "clean_core": {"period_ang": 8.03, "in_8.03_ang_of_line": {"rings_of_3_4_5_or_7_atoms": {"5": 4, "7": 8}, "atoms_without_their_four_usual_neighbours": {}}, "shortest_and_longest_bonds_ang": {"Ge–Ge": [2.4, 2.64]}, "least_and_greatest_bond_angle_deg": [92, 126]}, "at_the_core": {"ang_from_the_core's_middle": 3.0, "clean_site's_Voronoi_volume_percent_over_the_crystal's": 5.4, "clean_site's_neighbours": {"Ge": 4}, "electron's_potential_energy_at_the_clean_site_over_the_far_atoms'_eV": 0.01, "nearest_atoms": "4 Ge at 2.18–2.39 Å from the defect's middle", "ang_off_its_site": 0.0, "host_atoms_that_moved_over_0.3_bonds": 0, "moment_added_to_the_cell_muB": 0.0, "atoms": ["Ge -1.00 0.28 1.92", "Ge -0.91 0.94 -1.92", "Ge 1.77 0.93 -1.21", "Ge -0.02 -2.18 0.98", "Ge 1.20 -3.07 -1.01", "Ge -1.16 2.93 1.59", "Ge 3.51 -0.16 0.40", "Ge -3.27 0.00 -1.72", "Ge -0.11 -0.01 -3.99", "Ge -2.20 -3.32 0.65", "Ge 2.22 3.29 -0.75", "Ge 0.08 -2.41 -3.27", "Ge -3.43 -0.13 2.21", "Ge -0.13 -0.14 4.22", "Ge -1.20 3.34 -2.37", "Ge 1.09 3.92 1.40", "Ge 3.58 -2.50 -0.48", "Ge -3.35 -2.48 -1.43"]}, "in_the_perfect_crystal": {"nearest_atoms": "4 Ge at 2.03–2.04 Å from the defect's middle", "moment_added_to_the_cell_muB": 0.0, "charge_correction_eV": 0.17, "atoms": ["Ge 1.86 0.80 -0.02", "Ge -0.86 0.61 -1.73", "Ge -0.13 -2.03 -0.02", "Ge -0.87 0.62 1.73", "Ge 3.34 0.05 1.90", "Ge 1.07 -3.17 1.90", "Ge -3.31 0.00 -1.96", "Ge -1.10 3.12 -1.96", "Ge -3.31 0.01 1.99", "Ge 3.36 0.05 -1.91", "Ge -1.11 3.13 1.99", "Ge 1.07 -3.19 -1.91", "Ge -0.02 0.01 -3.98", "Ge -0.03 0.02 3.98", "Ge 2.33 3.23 0.00", "Ge -2.27 -3.28 0.00"]}}, "notes_on_the_results": {"doubts": ["In r²SCAN the clean cell would itself take up charge at that Fermi level, so the neutral line isn't the true reference there.", "Our DFT code warned of gap_may_close in HSE06 and the dielectric-dependent r²SCAN hybrid."]}, "run_times": ["r²SCAN relaxation of the host alone in the dipole's cell, with a search for lower electronic states, in our DFT code (576 atoms): 391 s on 32 vCPUs (AMD EPYC).", "a search of a defect's sites and shapes, with the learned potential PET-MAD, 2 runs (576 atoms): 205 to 287 s each on 16 vCPUs (AMD EPYC).", "r²SCAN relaxation of the defect in the dipole's cell, with a search for lower electronic states, in our DFT code, 11 runs (575 atoms): 28 to 68 s each on one H100.", "relaxations with a learned potential, and not DFT, 9 runs (575 atoms): 3 to 12 s each on one shared H100.", "HSE06 single point of the defect in the dipole's cell, with a search for lower electronic states, in our DFT code, 2 runs (575 atoms): 50 to 51 s each on one H100.", "HSE06 single point of the host alone in the dipole's cell, with a search for lower electronic states, in our DFT code (576 atoms): 47 s on one H200.", "r²SCAN relaxation of carriers that the clean core traps, in the dipole's cell, with a search for lower electronic states, in our DFT code, 2 runs (576 atoms): 489 to 642 s each on 32 vCPUs (AMD EPYC).", "dielectric-dependent r²SCAN hybrid single point of the defect in the dipole's cell, with a search for lower electronic states, in our DFT code (575 atoms): 69 s on one H100.", "dielectric-dependent r²SCAN hybrid single point of the host alone in the dipole's cell, with a search for lower electronic states, in our DFT code (576 atoms): 63 s on one H100.", "r²SCAN relaxation of the host alone in the perfect supercell, with a search for lower electronic states, in our DFT code (576 atoms): 359 s on 32 vCPUs (AMD EPYC).", "r²SCAN relaxation of the defect in the perfect supercell, with a search for lower electronic states, in our DFT code, 5 runs (575 atoms): 637 to 1,338 s each on 32 vCPUs (AMD EPYC).", "HSE06 single point of the defect in the perfect supercell, with a search for lower electronic states, in our DFT code, 2 runs (575 atoms): 51 to 53 s each on one H100.", "HSE06 single point of the host alone in the perfect supercell, with a search for lower electronic states, in our DFT code (576 atoms): 46 s on one H200.", "HSE06 single point of the defect in the perfect supercell, with a search for lower electronic states, in our DFT code, 2 runs (575 atoms): 54 to 94 s each on one H200.", "dielectric-dependent r²SCAN hybrid single point of the defect in the perfect supercell, with a search for lower electronic states, in our DFT code (575 atoms): 75 s on one H100.", "dielectric-dependent r²SCAN hybrid single point of the host alone in the perfect supercell, with a search for lower electronic states, in our DFT code (576 atoms): 62 s on one H200."]}